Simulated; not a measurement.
{"formula": "C11H13N3O8", "space_group": "P-1", "property": "refractive index and optical absorption", "method": {"name": "r²SCAN+rVV10 by independent particles, moved to HSE06's gap, without excitons, local fields, phonons or spin–orbit coupling", "program": "dft", "known_error": "In our tests on three crystals of molecules or rare-gas atoms the refractive index was 6 to 9% too high, partly because their relaxed cells are denser than the measured ones."}, "notes": ["Local fields, which are strong in a molecule or a molecular ion, would lower the index most along its bonds, and can halve the birefringence, though they hardly changed a carbonate's.", "The onsets rest on HSE06's gap, which is too narrow in such crystals, and leave out excitons, which lower a real edge and so take back much of that error, or reverse it. In our two tests, that gap lay 0.3 and 0.4 eV above the measured edge of absorption.", "The remaining notes are on the crystal's structure and ground state.", "In a crystal of molecules, the gap in r²SCAN+rVV10 was typically 35 to 45% narrower than by G₀W₀ in our tests."], "structure": {"cell": {"a": 5.298, "b": 11.727, "c": 11.517, "alpha": 118.21, "beta": 90.69, "gamma": 95.11}, "sites": [["C", "2i", -0.0023, 0.3476, 0.2473], ["C", "2i", 0.0049, 0.2022, 0.1986], ["C", "2i", 0.0822, 0.6273, 0.8665], ["C", "2i", 0.2246, 0.8838, 0.8834], ["C", "2i", 0.2664, 0.4131, 0.3023], ["C", "2i", 0.2862, 0.5583, 0.3754], ["C", "2i", 0.3282, 0.2786, 0.7559], ["C", "2i", 0.319, 0.8682, 0.2374], ["C", "2i", 0.3994, 0.9331, 0.6049], ["C", "2i", 0.4533, 0.0773, 0.6872], ["C", "2i", 0.4426, 0.6658, 0.1691], ["H", "2i", 0.039, 0.6878, 0.0479], ["H", "2i", 0.0352, 0.1863, 0.2836], ["H", "2i", 0.0361, 0.952, 0.5657], ["H", "2i", 0.1226, 0.7916, 0.4865], ["H", "2i", 0.1679, 0.1691, 0.1385], ["H", "2i", 0.2093, 0.5226, 0.6339], ["H", "2i", 0.1881, 0.3395, 0.7537], ["H", "2i", 0.1784, 0.928, 0.2329], ["H", "2i", 0.3355, 0.3798, 0.3696], ["H", "2i", 0.3881, 0.0569, 0.9565], ["H", "2i", 0.3999, 0.3851, 0.224], ["H", "2i", 0.4013, 0.5612, 0.1105], ["H", "2i", 0.4811, 0.2909, 0.5076], ["O", "2i", 0.0614, 0.3191, 0.0315], ["O", "2i", 0.114, 0.6218, 0.3765], ["O", "2i", 0.1782, 0.6103, 0.6542], ["O", "2i", 0.2384, 1.0016, 0.8947], ["O", "2i", 0.2544, 0.5643, 0.8627], ["O", "2i", 0.3801, 0.8505, 0.9382], ["O", "2i", 0.4292, 0.138, 0.4091], ["O", "2i", 0.488, 0.3889, 0.5635], ["N", "2i", 0.1665, 0.8892, 0.5489], ["N", "2i", 0.276, 0.1504, 0.6848], ["N", "2i", 0.2684, 0.7395, 0.1659]], "relaxed_in": "r²SCAN+rVV10", "starting_structure": "a measured one from the Crystallography Open Database"}, "values": {"refractive_index_at_long_wavelengths": 1.65, "electronic_permittivity": 2.74, "refractive_index_at_589_nm": 1.68, "refractive_index_at_589_nm_by_polarisation": {"at 24° from c": 1.5, "at 55° from a": 1.73, "at 40° from b": 1.79}, "birefringence_at_long_wavelengths": 0.272, "birefringence_at_589_nm": 0.292, "abbe_number": 36, "onset_of_direct_absorption_at_1_per_μm_eV": 4.42, "onset_above_band_gap_eV": 0.27, "onset_of_direct_absorption_at_10_per_μm_eV": 5.24, "direct_absorption_at_589_nm_per_μm": 0, "efficiency_of_an_ideal_solar_cell_0.5_μm_thick_by_direct_absorption_percent": 0.0}, "ground_state": {"method": "r²SCAN+rVV10", "program": "dft", "energy_above_hull_meV_per_atom": 190, "magnetic_order": "none"}, "notes_on_the_results": {"notes": ["Every transition is moved up by 1.28 eV, which makes the least direct gap 4.27 eV, as in HSE06. The band gap in HSE06 is 4.15 eV, and without phonons nothing is absorbed between the two.", "The transition across r²SCAN+rVV10's least direct gap, at Γ, is weak: its Kane energy 2|p|²/m is 0.01 eV, as a mean over polarisations. The first transition at that point whose mean Kane energy is 1 eV or more lies 2.01 eV higher.", "Some polarisation reaches 1 per μm at 4.37 eV, and at 4.66 eV all of them do, a spread of 0.30 eV. The first polarisation lies at 35° from b and the last at 32° from a, 78° apart. In between, the strongest absorption falls back to 1.4 per μm, at 4.55 eV.", "Up to 11 eV, the mean ε₂, smoothed by 0.1 eV, has 5 peaks, of which the lowest in energy and the most prominent are 2.2 at 5.5 eV, 2.0 at 6.3 eV, 1.4 at 7.3 eV and 2.9 at 8.5 eV.", "The remaining notes are on the crystal's structure and ground state.", "Its volume ends 7% smaller than in the measured structure from which it began. The calculation leaves out thermal and zero-point expansion."]}, "run_times": {"this_property": ["HSE06 single point with band energies (70 atoms, 20 k-points, bands at 6 k-points): 71 s on 32 vCPUs (Intel Xeon).", "r²SCAN+rVV10 single point with independent-particle optics (70 atoms, 36 k-points, 18-point k-mesh for the optics, 279 bands, k·p interpolation between the k-points): 1.7 min on 16 vCPUs (Intel Xeon).", "r²SCAN+rVV10 single point with independent-particle optics (70 atoms, 36 k-points, 1 k-point for the optics, 95 empty bands): 32 s on 16 vCPUs (AMD EPYC).", "Together these used 74 vCPU-minutes."]}}